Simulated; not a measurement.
{"formula": "Ag2CdSiTe2Se2", "space_group": "C2", "property": "point defect", "of": {"defect": "Ag vacancy"}, "method": {"name": "HSE06 supercell at one k-point, with the atoms held where r²SCAN+rVV10 left them after a search in PBEsol, and corrected for its size", "program": "VASP 6.6.1, with our DFT code for the band gap and the permittivities, and pydefect 0.10.1 for the correction"}, "notes": ["Charges from +1 to −1 were calculated, in a supercell of 48 atoms whose images lie 11.4 Å apart. There, at one mean-value k-point, away from Γ, VASP relaxed six defect structures with PBEsol, and then, with r²SCAN+rVV10, the best at each charge that the defect held. A relaxation stops, often at its first step in the second functional, once it is predicted to gain under 4 meV more in the first or 8 meV in the second, and that gain is counted. One that runs out of steps may have up to 50 meV left. The size correction (after Kumagai and Oba) uses a static permittivity of 10.2 to 11.5 by axis.", "A shallow level's depth isn't the hybrid's own, since the model takes its mass and permittivity from the study in r²SCAN.", "The remaining notes are on the crystal's structure and ground state.", "r²SCAN+rVV10 puts Cu's and Ag's filled d levels too high, so such a compound's gap is typically 0.6 to 1.1 eV too narrow, and can close.", "With spin–orbit coupling a gap in r²SCAN+rVV10 is usually too narrow, so it needn't be nearer the real one than the gap without."], "caution": "Some of these results are doubtful; see the notes after them.", "values": {"host_band_gap_eV": 1.33, "stable_charges": [0, -1], "transition_levels": [{"charges": "0/-1", "above_valence_band_eV": 0.07, "below_conduction_band_eV": 1.26, "kind": "shallow acceptor"}]}, "structure": {"cell": {"a": 13.541, "b": 6.044, "c": 6.004, "beta": 114.75}, "sites": [["Ag", "4c", 0.2487, 0, 0.2842], ["Cd", "2a", 0, 0.533, 0], ["Si", "2b", 0, 0.051, 0.5], ["Te", "4c", 0.1277, 0.8039, 0.8387], ["Se", "4c", 0.1102, 0.253, 0.3738]], "relaxed_in": "r²SCAN+rVV10", "starting_structure": "a calculated one from the Open Quantum Materials Database"}, "ground_state": {"method": "r²SCAN+rVV10", "program": "our DFT code", "energy_above_hull_meV_per_atom": 60, "magnetic_order": "none"}, "notes_on_the_results": {"notes": ["VASP then ran HSE06 on two of the defect's structures and on the perfect cell, with the atoms held. Those are the states that were stable in r²SCAN or might become so, and the hybrid hasn't tested any other charge. The valence-band top is the perfect cell's highest level, moved by r²SCAN's step from its k-point to the true top, and the gap of 1.3 eV is HSE06's by our DFT code. These values leave out spin–orbit coupling, which narrows the ground state's gap by 0.11 eV.", "As the Fermi level rises through the gap, the defect's charge goes from 0 to −1. (0/−1) is shallow: no deeper state of its hole was found, and a hydrogen-like model with a calculated band mass of 0.61 free-electron masses binds it by roughly 0.069 eV. No positive state was found to be stable in the gap.", "Counting from the valence-band top, the study from r²SCAN+rVV10's energies, in the same gap, has (0/−1) shallow, about 0.069 eV from the valence-band top by a hydrogen-like model.", "At a charge of −1, its 2 nearest Se (at first 2.61 to 2.64 Å away) move about 0.2 Å inwards, and its 2 nearest Te (at first 2.75 to 2.78 Å away) move about 0.25 Å inwards.", "In HSE06 some of the charge is in a band at a charge of 0, so that state is left out.", "These further numbers aren't settled. A state at a charge of 0 isn't counted, since some of the charge is in a band. If it is counted, then by HSE06's own states, at 0 and −1, (0/−1) lies 0.11 eV above the valence-band top. The energy of so spread a hole depends on the cell. At its one k-point, the perfect crystal's highest filled level lies 0.14 eV below the valence-band top, and the hole gains up to 0.10 eV by exchange with itself."], "on_the_method": {"known_error": "This sort of defect wasn't checked systematically, but donors' levels deeper than 0.1 eV were 0.3 eV from measured ones on average, and anion vacancies' 0.5 eV."}}, "run_times": {"this_property": ["Our DFT code, r²SCAN single point, 2 runs (8 atoms): 10 s (48 k-points) and 22 s (200 k-points) on 4 vCPUs.", "Our DFT code, r²SCAN single point with band energies, 3 runs (8 atoms, 96 k-points): from 16 s (bands at 17 k-points) to 44 s (bands at 180 k-points) on 4 vCPUs, summing to 96 s.", "Our DFT code, HSE06 single point with band energies (8 atoms, 75 k-points, bands at 2 k-points): 2.4 min on 16 vCPUs (AMD EPYC).", "Our DFT code, HSE06 single point (8 atoms, 75 k-points): 1.8 min on 16 vCPUs (AMD EPYC).", "Our DFT code, r²SCAN single point with band energies (8 atoms, 100 k-points, bands at 4 k-points): 16 s on 4 vCPUs (AMD EPYC).", "Our DFT code, r²SCAN DFPT Γ-point phonons, permittivity and Born charges with their ground state (8 atoms, 96 k-points, 648-point k-mesh for the density and further k-points of its own for the field's response): 3.2 min on 16 vCPUs (AMD EPYC).", "pydefect, finite-size charge corrections, 6 runs: 2 s each on 4 vCPUs, summing to 12 s.", "Its runs, timed or not, include those on the perfect crystal, and the semilocal search for the defect's structures."]}}